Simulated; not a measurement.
{"formula": "CaNbVO6", "space_group": "P-31c", "property": "effective masses", "method": {"name": "r²SCAN without spin–orbit coupling or phonons, as the bare bands' conductivity masses, averaged over each edge's carriers at 300 K", "program": "The DFT code and BoltzTraP2 26.3.1"}, "notes": ["A carrier's mass is the harmonic mean over directions.", "The distance to the next band is the least at one k-point, among the states within 0.1 eV of the edge.", "Coordinates of k are in the reciprocal axes of the conventional cell.", "The remaining notes are on the crystal's structure and ground state.", "In our tests on thirteen oxides of pentavalent V, the gap in r²SCAN was from 13% narrower than the measured one to 30% wider, and more often wider."], "caution": "Some of these results are doubtful; see the notes after them.", "structure": {"cell": {"a": 5.1, "c": 9.973}, "sites": [["Ca", "2b", 0, 0, 0], ["Nb", "2c", "1/3", "2/3", 0.25], ["V", "2d", "2/3", "1/3", 0.25], ["O", "12i", 0.0154, 0.3804, 0.644]], "relaxed_in": "r²SCAN", "starting_structure": "a calculated one from the Alexandria database"}, "values": {"electron_mass_mₑ": 6.6, "electron_masses_by_direction_mₑ": {"in the ab plane": 4.7, "along c": 32}, "electron_density_of_states_mass_mₑ": 11, "effective_density_of_conduction_states_at_300_K_per_cm3": 9e+20, "conduction_bottom_at": "near k = (0.32, 0.32, 0.47)", "distance_to_the_next_conduction_band_eV": 0.0, "hole_mass_mₑ": 3.1, "hole_masses_by_direction_mₑ": {"in the ab plane": 3.5, "along c": 2.5}, "hole_density_of_states_mass_mₑ": 8.5, "effective_density_of_valence_states_at_300_K_per_cm3": 6.2e+20, "valence_top_at": "near k = (0.37, 0, 0)", "distance_to_the_next_valence_band_eV": 0.0}, "ground_state": {"method": "r²SCAN", "program": "dft", "energy_above_hull_meV_per_atom": 85, "magnetic_order": "none"}, "notes_on_the_results": {"on_the_method": {"known_error": "We have no test on bands as narrow as its electrons' and holes', whose masses depend strongly on the functional, and whose real carriers often hop as small polarons."}}, "run_times": {"this_property": ["r²SCAN single point with band energies, 3 runs (18 atoms, 48 k-points): from 8 s (bands at 2 k-points) to 14 s (bands at 32 k-points) on 4 vCPUs (AMD EPYC), summing to 36 s.", "r²SCAN single point with band energies, 3 runs (18 atoms, 48 k-points): from 17 s (bands at 233 k-points) to 68 s (bands at 320 k-points) on 16 vCPUs, summing to 1.8 min.", "BoltzTraP2, band interpolation and Boltzmann transport (18 atoms, 16 bands, 265 irreducible k-points): 11 s on 4 vCPUs (AMD EPYC).", "Together these used 31 vCPU-minutes."]}}